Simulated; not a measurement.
{"formula": "B4C", "space_group": "R-3m", "property": "sound speeds, the Debye temperature, and rough estimates of the thermal conductivity", "method": {"name": "Christoffel's equation for sound, starting from the crystal as relaxed in PBE", "program": "dft", "run_in": "PBE", "by_quantity": ["Debye temperature, longitudinal speed of sound, transverse speed of sound: PBE, from the elastic constants"], "in_general": "The elastic constants, from strained cells in the ground state's own method, give the speeds and the Debye temperature. Cahill's model gives the conductivity of a glass, and Slack's formula a rough one for the crystal, with no scattering calculated and the anharmonicity guessed from Poisson's ratio. In our test on 51 measured crystals, with r²SCAN's elastic constants, Slack's was typically off by a factor of 2.6, either way. The ground state's own program gives the stresses. Our own scripts fit the elastic constants to them, and apply the published formulas.", "caveats": ["This is the ideal B₁₂(CCC) structure that was first published. Real boron carbide has mostly B₁₁C icosahedra and C–B–C chains, and a model of that is calculated apart."]}, "values": {"longitudinal_sound_speed_of_a_polycrystal_in_km/s": 13.66, "shear_sound_speed_of_a_polycrystal_in_km/s": 8.44, "Debye_mean_of_the_sound_speeds_in_km/s": 9.28, "highest_sound_speed_in_any_direction_in_km/s": 14.53, "lowest_sound_speed_in_any_direction_in_km/s": 7.49, "acoustic_impedance_of_a_polycrystal_in_MRayl": 33.8, "Debye_temperature_from_the_elastic_constants_in_K": 1416, "least_lattice_thermal_conductivity_at_300_K_by_Cahill's_model_in_W/(m_K)": 1.87, "lattice_thermal_conductivity_at_300_K_by_Slack's_formula_in_W/(m_K)": 70.8}, "structure": {"cell": {"a": 5.643, "c": 12.109}, "sites": [["B", "18h", 0.1079, 0.8921, 0.3862], ["B", "18h", 0.1659, 0.8341, 0.1405], ["C", "3a", 0, 0, 0], ["C", "6c", 0, 0, 0.1101]], "relaxed_in": "PBE", "starting_structure": "a calculated one from the Materials Project"}, "notes_on_the_results": {"notes": ["Sound, from the elastic constants by the DFT code's PBE: in a polycrystal 13.66 km/s lengthwise and 8.44 in shear, from a bulk modulus of 226 GPa, a shear modulus of 176 GPa and a density of 2.47 g/cm³. Its acoustic impedance is 33.8 MRayl.", "The three waves' speeds in km/s are 14.19, 8.94 and 7.49 along a; 14.53, 7.63 and 7.63 along c. Over all directions they range from 7.49 to 14.53.", "Debye temperature: 1416 K, from a mean speed of 9.28 km/s, which is over the single crystal's directions and weights the slowest waves most.", "Cahill's model gives 1.87 W/(m K) at 300 K for the conductivity that its lattice would have as a glass, which is roughly the least that it could have.", "Slack's formula gives 71 W/(m K) at 300 K, for 15 atoms in the primitive cell and a Grüneisen parameter of 1.25, which is only guessed from Poisson's ratio, 0.19. No scattering of phonons was calculated."]}, "run_times": {"this_calculation": ["PBE relaxation in a fixed cell for the elastic constants, 4 runs (15 atoms, 175 k-points, 5 steps): 8 to 13 s each on 16 vCPUs, summing to 38 s.", "PBE relaxation in a fixed cell for the elastic constants (15 atoms, 175 k-points, 3 steps): 20 s on 4 vCPUs (Intel Xeon).", "Together these used 11 vCPU-minutes."]}}